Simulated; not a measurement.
{"formula": "KPaO2S", "space_group": "P4mm", "property": "spin–orbit splittings at the band edges", "method": {"name": "r²SCAN with spin–orbit coupling", "program": "dft", "known_error": "In our tests on 11 semiconductors with no atom heavier than tellurium, r²SCAN's split-off energies were typically 5% under the measured ones (in Carrier and Wei, arXiv:cond-mat/0403409), while its gaps are usually too narrow, and its spin splittings have had only one test against measurement (Sakano et al., arXiv:1205.3005)."}, "notes": ["The bands, and so the gap, were made self-consistent with spin–orbit coupling, with no atom moved.", "The remaining notes are on the crystal's structure and ground state.", "Few compounds of Pa have been made, so a missing competing phase is likelier than usual.", "Where empty 5f levels set the gap, that in r²SCAN can be far narrower than a hybrid functional's, and we haven't tested it against measurement.", "With spin–orbit coupling a gap in r²SCAN is usually too narrow, so it needn't be nearer the real one than the gap without."], "caution": "Some of these results are doubtful; see the notes after them.", "structure": {"cell": {"a": 4.297, "c": 5.473}, "sites": [["K", "1a", 0, 0, 0], ["Pa", "1b", 0.5, 0.5, 0.4217], ["O", "2c", 0.5, 0, 0.3973], ["S", "1b", 0.5, 0.5, 0.9147]], "relaxed_in": "r²SCAN", "starting_structure": "a calculated one from the Alexandria database"}, "values": {"r²SCAN_gap_without_the_coupling_eV": 2.5, "r²SCAN_gap_with_the_coupling_eV": 2.1, "valence_top_at": "Γ", "conduction_bottom_at": "A", "valence_spin_splitting_meV": 0, "valence_spin_splitting_coefficient_α_eV_Å": "under 0.05", "conduction_spin_splitting_meV": 0, "conduction_spin_splitting_coefficient_α_eV_Å": "under 0.05"}, "ground_state": {"method": "r²SCAN", "program": "dft", "energy_above_hull_meV_per_atom": 31, "magnetic_order": "none"}, "notes_on_the_results": {"notes": ["Without the coupling, the valence edge at Γ has three levels within 557 meV. With it, the second pair of levels there lies 206 meV lower than the first, and the third 705 meV lower. The closest fit to one threefold level has a split-off energy of 322 meV. That doesn't count as a value, since levels so far apart may be unrelated, and fit by chance.", "Without the coupling, the conduction edge isn't a threefold level that lies clear of the other bands, so it gets no split-off energy.", "Spins at the valence edge: the band's two branches lie within 1 meV of each other. Near Γ they have no splitting that is linear in k, or one with a coefficient under 0.05 eV Å. The fit gives about 0.006, which is too small to be resolved here.", "Spins at the conduction edge: the band's two branches lie within 1 meV of each other. Near A they have no splitting that is linear in k, or one with a coefficient under 0.05 eV Å. The fit gives about 0.044, which is too small to be resolved here."]}, "run_times": {"this_property": ["r²SCAN+SOC single point with band energies (5 atoms, 96 k-points, with a search for the band edges over many further k-points): 7 s on 16 vCPUs (Intel Xeon)."]}}